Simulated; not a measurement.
{"title": "A matched pair for the selective deposition of Mo: MoO₂Cl₂, with HCOOH as the inhibitor, on Mo(110) and on SiO₂", "precursor": "MoO₂Cl₂ [dichlorodioxomolybdenum]", "inhibitor": "HCOOH [formic acid]", "co-reactant": "H₂ [hydrogen]", "series": ["Selective deposition: MoO₂Cl₂ [dichlorodioxomolybdenum], after each inhibitor, on two surfaces. The first is bare Mo(110), and the second is amorphous SiO₂ with 4.1 OH per nm²"], "method": "Plane-wave PAW DFT, on periodic slabs. Learned potentials quenched any glass and proposed the poses and paths, and r²SCAN+rVV10 refined the lowest, so it gives the structures, bond lengths and charges. The other functionals' energies are single points on those structures, with hybrids only where the slab has a gap. A lower pose or path may exist, and only a few sorts of first reaction were searched. On a layer those were up to three sorts at what is left of the surface, and one attack on the inhibitor.", "known_errors": "Such calculations failed our test of whether they predict a measured selectivity. A kinetic rule, which we fixed beforehand, turned their energies into a call of growth on one surface, on the other, or with no selectivity. It was right for 22 of 50 published cases (44%), where always saying “no selectivity” is right for 25. Of the 25 selective cases it got 6 and had 3 backwards, and it called 9 of the other 25 selective. Where all the functionals agreed it was right for 19 of 38. On 24 further cases it got 11, as does that same guess. This tests the slabs, the energies and that rule together, and says nothing of any one energy's accuracy. The simpler comparisons of rates that are given here weren't tested themselves, and neither they nor the methods' agreement should be read as a forecast of whether or where a film grows. Each surface is one small, ideal patch, which is taken to stay as it is. A rate is that of the most reactive site that was found, however scarce, so a face with few such sites can seem as reactive as one with many. Steps, grain boundaries, dirt, later reactions, the precursor's decomposition in the gas and the growth of nuclei are left out, so a ratio of first steps' rates isn't a film's selectivity. This method's transition states missed our check against measurements: r²SCAN+rVV10 put 18 of 19, mostly of small molecules on silicon and metals, lower against the gas than experiments do, and was off by 0.38 eV on average (76% of their mean size, or 3.7 decades in a rate at 250 °C), and rev-vdW-DF2 by 0.30 eV (59%). A second check judged r²SCAN+rVV10's mean errors by pass marks that we fixed beforehand. Its measurements are mostly of small molecules, and its desorptions mostly of weakly bound ones, near 200 K. The 55 free-energy barriers to desorption from metals were 22% off, mostly too high, which passes, but is no better than guessing one value for all (rev-vdW-DF2 was 30% off, mostly too low, and misses). Without Au and Ag r²SCAN+rVV10's error is 32%, which would miss. The 31 on bare oxides and graphite were 18% off, which passes (rev-vdW-DF2 was 29% off, and misses). The 20 prefactors of desorption were 1.5 decades off, mostly too high, which only just passes, but is no better than guessing one value for all. The 16 free-energy barriers to a first reaction on metals were 26% off, mostly too low, which misses (rev-vdW-DF2 was 26% off, mostly too low, and misses). The 14 free-energy barriers to a layer's decomposition on metals were 51% off, mostly too high, which misses, and is no better than guessing one value for all (rev-vdW-DF2 was 50% off, and misses). The worst was four times too high, in a perfect layer that left its fragments no free site, and 3 more layers gave no value. The 10 chances that a precursor reacts at a collision were 4.2 decades off, too high in 8, which misses, and is no better than guessing one value for all (rev-vdW-DF2 was 4.0 decades off, too high in 8, and misses). About half of those references are our estimates from the dose that saturates a face, whereas the calculation is for its best site. The 12 chances that H₂ or CH₄ reacts at a collision with a metal were 1.6 decades off, too high in 12, which passes (rev-vdW-DF2 was 1.0 decades off, too high in 10, and passes). The 43 full layers' densities were 27% off, which misses. On metals the outcome was right for 42 of 43 molecules that react on heating, and 18 of 27 that leave whole, which misses. Another 5 of its slowest cases hadn't ended. No rate was checked for a precursor of Mo, Ru or Hf, on a native oxide, or for any precursor on a layer. The SiO₂ slab isn't in its lowest form. The values here count from the slab as it was prepared, unless they say otherwise.", "definitions": "Energies are electronic ones, in eV, with no zero-point term. A binding energy, a top and a reaction energy count from the surface and the molecule apart, and are negative where they lie lower. A reaction's top is its highest saddle, or what stands in for one, and its products may lie higher still. Its barrier is that top above the whole molecule's bound state, as it's given. No barrier was searched between that state and the gas or a path's start, so the desorption barrier is taken as the binding's size. A reaction's values are those of the site where its path was followed, and its product may lie lower at another. A table of the fastest reaction's rates takes each method's own fastest at each temperature. But on a layer each reaction's way in from the gas was followed too, and gives the top where it's the harder step. A layer's loss counts from the intact layer, with any co-reactant apart. It's that of one of the better-held molecules, so a weaker one may go sooner, and the last ones later. A method that has no value for it is given r²SCAN+rVV10's in the fates. Those and the uptakes are a freshly dosed layer's, before any co-reactant. A star marks what is bound to the surface, and ·H a molecule or ligand that has taken up a hydrogen.", "rates": {"about": "Rates are by transition-state theory, from each named method's energies on r²SCAN+rVV10's structures, with a value for each temperature. The spread is the range of the methods' logarithms. rev-vdW-DF2 and optB88-vdW are close kin, so their agreement shows little. Gases are ideal, with their translation, rigid rotation, symmetry number and spin. Calculated vibrations are r²SCAN+rVV10's harmonic ones, of the whole molecule and of the surface's light atoms that it engages. A small imaginary one counts as real, and any under 50 cm⁻¹ is raised to that. Vibrations from the clean face are r²SCAN+rVV10's harmonic ones for the same sort of state without the inhibitor, so they leave out any entropy that crowding takes. Estimated vibrations come from a rule of ours, which turns a gas's rigid motions into soft vibrations and is fitted to calculated ones, so their prefactors are only typical ones. On 919 calculated states, most of them outside that fit, it misses the free energy's thermal part by 12% on average (about 13-fold in a rate at 280 °C), and by far more with bulky ligands, so it's shifted to match a like calculated state where there is one. Every site is taken to cover 0.2 nm², to match the calculated one, to ignore its neighbours and to trap each molecule that strikes it while it's empty. Desorption follows from that by detailed balance. “At once” marks a constant over kT/h, about 10¹³ s⁻¹, where this theory fails and no spread is given. A reaction's rate is how fast an unreacted site is converted for good, if that were its only reaction. A product can fall back until its by-product leaves, or until a further step uses it up, which is assumed to take a second. Only the time that a site spends unreacted is counted, so a rate can exceed that step's. A reaction with no barrier, whose product lies below the bound molecule, is taken straight from the gas, with no wait as that molecule, so its rate is an upper limit. A layer's group that leaves as a molecule counts as lost only once it's in the gas. An H atom that splits off an arriving molecule on a metal is assumed not to return. The rate includes the wait for a molecule, so it can't exceed the collisions, and methods that all reach that limit may still differ on the barrier. Tunnelling, other conformers and a weakly bound molecule's free gliding are left out, so the spread isn't the whole error. These are single steps on an ideal face, and not rates of growth.", "celsius": [250, 400, 550], "pressures_Pa": {"precursor": 10, "inhibitor": 100, "co-reactant": 100}}, "surfaces": {"Mo(110)": {"is": "bare Mo(110)", "work_function_eV": {"r²SCAN+rVV10": 4.74}}, "SiO₂": {"is": "amorphous SiO₂ with 4.1 OH per nm²", "note": "This is one patch of 1.5 nm² of one glass, whose sites differ from each other and from other patches'. It has strained small rings, and hollows about 5 Å deep.", "slab's_band_edges_from_the_vacuum_eV": {"r²SCAN+rVV10": {"highest_filled": -8.15, "lowest_empty": -1.93}, "HSE06-D3(BJ)": {"highest_filled": -9.09, "lowest_empty": -1.75}}}}, "precursor_on_the_clean_surfaces": {"Mo(110)": {"cell": "1.12 nm², 64 atoms before the gas, 3×3 k-points and 540 eV", "doubts": ["Some of these results are doubtful; see the notes after them."], "whole_molecule": {"held_by": "4 bonds between its Mo and the face's Mo, 4 bonds between its O and the face's Mo and 5 bonds between its Cl and the face's Mo", "shortest_distances_Å": {"its Mo to the face's Mo": 2.39, "its O to the face's Mo": 1.91, "its Cl to the face's Mo": 2.51}, "its_most_stretched_bond": "Mo–Cl, by 27%", "bader_charge_of_the_bound_molecule_e": -2.42, "binding_energy_eV": {"r²SCAN+rVV10": -5.06, "rev-vdW-DF2": -4.54, "optB88-vdW": -4.52, "spread": "0.54 eV (11%)"}, "vibrations": "calculated", "desorption": {"log10_prefactor_per_second_at_400_C": 17.6, "log10_rate_constant_per_second": {"r²SCAN+rVV10": [-30.1, -19.5, -12.7], "rev-vdW-DF2": [-25.1, -15.5, -9.5], "optB88-vdW": [-24.9, -15.4, -9.4], "spread": [5.2, 4.1, 3.3]}}}, "fastest_reaction_by_r²SCAN+rVV10_at_400_C": {"equation": "MoO₂Cl₂ → MoO₂Cl* + Cl*", "doubts": ["Some of these results are doubtful; see the notes after them."], "sort": "scission of its Mo–Cl bond", "bader_charge_of_the_gas's_atoms_at_its_end_e": -2.71, "reaction_energy_eV": {"r²SCAN+rVV10": -5.98, "rev-vdW-DF2": -5.35, "optB88-vdW": -5.3, "spread": "0.68 eV (11%)"}, "vibrations": "calculated", "notes_on_the_results": {"doubts": ["No barrier was found on the path to its product, so its rate is an upper limit.", "Its reaction energy is that of a lower form of the product, to which no way was calculated."]}}, "other_reactions": [{"equation": "MoO₂Cl₂ → MoOCl* + O* + Cl*, in which further bonds part too", "doubts": ["Some of these results are doubtful; see the notes after them."], "r²SCAN+rVV10": {"reaction_energy_eV": -6.15}, "notes_on_the_results": {"doubts": ["Another proposed path, which might be lower, came to nothing in DFT.", "One of its bonds parts where no saddle was located, so its saddle is that of another stage.", "Bonds other than its own changed too, and the energies include that."]}}], "notes_on_the_results": {"doubts": ["The bound molecule has a bond far longer than in the gas (Mo–Cl, by 27%), so it's only loosely called whole.", "The single point of the bound molecule has a force of 0.18 eV/Å, where the run that made its structure had 0.02. That run had no spin, and the single point has moments."]}}, "SiO₂": "It isn't given here."}, "inhibitor_on_the_clean_surfaces": {"Mo(110)": {"cell": "1.12 nm², 64 atoms before the gas, 3×3 k-points and 540 eV", "whole_molecule": {"held_by": "1 bond between its C and the face's Mo and 3 bonds between its O and the face's Mo", "shortest_distances_Å": {"its C to the face's Mo": 2.2, "its O to the face's Mo": 2.13}, "its_most_stretched_bond": "C–O, by 18%", "bader_charge_of_the_bound_molecule_e": -1.03, "binding_energy_eV": {"r²SCAN+rVV10": -1.94, "rev-vdW-DF2": -1.69, "optB88-vdW": -1.71, "spread": "0.25 eV (13%)"}, "vibrations": "calculated", "desorption": {"log10_prefactor_per_second_at_400_C": 17.8, "log10_rate_constant_per_second": {"r²SCAN+rVV10": [-0.1, 3.9, 6.4], "rev-vdW-DF2": [2.3, 5.8, 7.9], "optB88-vdW": [2.1, 5.6, 7.8], "spread": [2.4, 1.9, 1.5]}}}, "fastest_reaction_by_r²SCAN+rVV10_at_400_C": {"equation": "HCOOH → CHO₂* + H*, by C–H scission", "doubts": ["Some of these results are doubtful; see the notes after them."], "sort": "scission of one of its C–H bonds", "lengths_at_its_top_Å": {"C–H, parting": 1.41}, "bader_charge_of_the_gas's_atoms_at_its_end_e": -1.52, "reaction_energy_eV": {"r²SCAN+rVV10": -2.39, "rev-vdW-DF2": -2.09, "optB88-vdW": -2.03, "spread": "0.36 eV (15%)"}, "vibrations": "calculated", "log10_prefactor_per_second_at_400_C": 13.7, "notes_on_the_results": {"doubts": ["By r²SCAN+rVV10 at 400 °C its H could return within a second, so its rate holds only if that H is carried off."]}}, "other_reactions": [{"equation": "HCOOH → O₂CH* + H*, by O–H scission", "doubts": ["Some of these results are doubtful; see the notes after them."], "r²SCAN+rVV10": {"reaction_energy_eV": -3.2}, "notes_on_the_results": {"doubts": ["Its reaction energy is that of a lower form of the product, to which no way was calculated."]}}]}, "SiO₂": {"whole_molecule": {"held_by": "2 hydrogen bonds between its O and the face's H and 1 hydrogen bond between its H and the face's O", "shortest_distances_Å": {"its O to the face's H": 1.73, "its H to the face's O": 1.77}, "bader_charge_of_the_bound_molecule_e": 0.01, "binding_energy_eV": {"r²SCAN+rVV10": -0.91, "rev-vdW-DF2": -0.85, "optB88-vdW": -0.94, "HSE06-D3(BJ)": -0.9, "ωB97M-V": -0.86, "spread": "0.09 eV (10%)"}, "vibrations": "calculated", "desorption": {"log10_prefactor_per_second_at_400_C": 17.1, "log10_rate_constant_per_second": {"r²SCAN+rVV10": [9.5, 11.2, 12.3], "rev-vdW-DF2": [10.2, 11.8, 12.7], "optB88-vdW": [9.3, 11.1, 12.1], "HSE06-D3(BJ)": [9.7, 11.3, 12.4], "ωB97M-V": [10.0, 11.6, 12.6], "spread": [0.9, 0.7, 0.6]}}}, "fastest_reaction_by_r²SCAN+rVV10_at_400_C": {"equation": "OH* + HCOOH → O₂CH* + H₂O", "doubts": ["Some of these results are doubtful; see the notes after them."], "sort": "condensation of its O–H with the face's O–H group", "lengths_at_its_top_Å": {"O–H, parting": 2.95, "Si–O, parting": 2.04, "H–O, forming": 0.96, "Si–O, forming": 1.71}, "reaction_energy_with_the_by_product_in_the_gas_eV": {"r²SCAN+rVV10": 0.1, "rev-vdW-DF2": 0.12, "optB88-vdW": 0.08, "HSE06-D3(BJ)": 0.09, "ωB97M-V": 0.07, "spread": "0.05 eV (50%)"}, "the_same_with_the_product_settled_to_a_lower_form_which_the_rates_do_not_use_eV": {"r²SCAN+rVV10": -0.04, "rev-vdW-DF2": -0.03, "optB88-vdW": -0.08, "HSE06-D3(BJ)": -0.06, "ωB97M-V": -0.05, "spread": "0.05 eV"}, "desorption_barrier_of_the_by_product_eV": {"r²SCAN+rVV10": 0.57, "rev-vdW-DF2": 0.52, "optB88-vdW": 0.57, "HSE06-D3(BJ)": 0.54, "ωB97M-V": 0.49, "spread": "0.08 eV (14%)"}, "vibrations": "calculated and estimated", "log10_prefactor_per_second_at_400_C": 12.0, "notes_on_the_results": {"doubts": ["A stretch of its way has no located saddle, and a higher one may lie there.", "Its top has no imaginary vibration among the atoms that were moved, so it's very flat, or needs more of the face to move."]}}, "other_reactions": [{"equation": "HCOOH → O₂CH* + H*, by O–H scission, opening one of the face's Si–O bonds", "doubts": ["Some of these results are doubtful; see the notes after them."], "r²SCAN+rVV10": {"reaction_energy_eV": -1.07}, "notes_on_the_results": {"doubts": ["At 400 °C its product mostly falls back.", "A path with a saddle 0.11 eV lower was passed over, for its poorer product or its other stages.", "Its reaction energy is that of a lower form of the product, to which no way was calculated."]}}]}}, "inhibitor_layers": {"Mo(110)": {"form": "a layer of CHO₂ from HCOOH, held by O–Mo bonds (HCOOH → CHO₂* + ½ H₂)", "molecules_in_the_cell": 11, "molecules_per_nm2": 7.2, "height_Å": 3.8, "bonds_to_the_face": {"O–Mo": {"for_each_molecule": 2.0, "mean_Å": 2.1}}, "share_of_the_face_hidden_from_above": 0.95, "widest_opening_from_above_Å": 0.6, "widest_opening_with_one_missing_Å": 2.1, "energy_of_adding_the_first_eV": {"r²SCAN+rVV10": -2.39, "rev-vdW-DF2": -2.19, "optB88-vdW": -2.2, "spread": "0.20 eV (8%)"}, "loss_by_heat": {"equation": "CHO₂* → H* + CO₂", "doubts": ["Some of these results are doubtful; see the notes after them."], "reaction_energy_with_the_by_product_in_the_gas_eV": {"r²SCAN+rVV10": 2.0, "rev-vdW-DF2": 1.82, "optB88-vdW": 1.93, "spread": "0.18 eV (9%)"}, "vibrations": "calculated", "log10_rate_per_molecule_per_second": {"r²SCAN+rVV10": [-0.8, 2.8, 4.9], "rev-vdW-DF2": [0.6, 3.6, 5.5], "optB88-vdW": [-0.4, 2.9, 4.9], "spread": [1.4, 0.8, 0.6]}, "notes_on_the_results": {"doubts": ["A stretch of its way has no located saddle, and a higher one may lie there."]}}, "loss_by_H₂": {"equation": "CHO₂* + H₂ → HCOOH + H*", "doubts": ["Some of these results are doubtful; see the notes after them."], "reaction_energy_with_the_by_product_in_the_gas_eV": {"r²SCAN+rVV10": 1.76, "rev-vdW-DF2": 1.64, "optB88-vdW": 1.8, "spread": "0.16 eV (9%)"}, "vibrations": "calculated", "log10_rate_per_molecule_per_second": {"r²SCAN+rVV10": [-10.0, -6.8, -4.8], "rev-vdW-DF2": [-10.7, -7.4, -5.2], "optB88-vdW": [-10.8, -7.4, -5.3], "spread": [0.8, 0.6, 0.5]}, "notes_on_the_results": {"doubts": ["Its saddle is very loose, or another motion's."]}}}, "SiO₂": {"form": "a layer of CHO₂ from HCOOH, held by O–Si bonds, in place of some of the face's OH (HCOOH + OH* → CHO₂* + H₂O)", "molecules_in_the_cell": 6, "molecules_per_nm2": 4.1, "height_Å": 1.2, "bonds_to_the_face": {"O–Si": {"for_each_molecule": 1.0, "mean_Å": 1.65}}, "share_of_the_face_hidden_from_above": 0.53, "widest_opening_from_above_Å": 4.7, "widest_opening_with_one_missing_Å": 4.8, "energy_of_adding_the_first_eV": {"r²SCAN+rVV10": -0.04, "rev-vdW-DF2": -0.04, "optB88-vdW": -0.08, "HSE06-D3(BJ)": -0.06, "ωB97M-V": -0.05, "spread": "0.04 eV"}, "loss_by_H₂": {"equation": "CHO₂* + H₂ → HCOOH + H*", "doubts": ["Some of these results are doubtful; see the notes after them."], "reaction_energy_with_the_by_product_in_the_gas_eV": {"r²SCAN+rVV10": 0.97, "rev-vdW-DF2": 0.84, "optB88-vdW": 0.99, "HSE06-D3(BJ)": 0.83, "ωB97M-V": 0.93, "spread": "0.16 eV (16%)"}, "vibrations": "calculated", "log10_rate_per_molecule_per_second": {"r²SCAN+rVV10": [-7.6, -5.3, -3.8], "rev-vdW-DF2": [-8.2, -5.8, -4.2], "optB88-vdW": [-9.0, -6.4, -4.7], "HSE06-D3(BJ)": [-8.3, -5.9, -4.3], "ωB97M-V": [-9.5, -6.8, -5.1], "spread": [1.9, 1.5, 1.3]}, "notes_on_the_results": {"doubts": ["The layer is crowded, in that its weakest molecule gains 0.6 eV less than a lone one in r²SCAN+rVV10. Any one molecule's loss can relieve that, so a fast loss may only thin the layer."]}}, "notes_on_the_results": {"doubts": ["At 200 °C, with the inhibitor at 100 Pa and what it gives off at 0.1 Pa, this layer's free energy is about 0.8 eV a cell above that of a layer of 2 molecules, by r²SCAN+rVV10 and a lone molecule's thermal terms. So it would fill only with more of the inhibitor, or less of that gas."]}}}, "precursor_on_a_full_layer": {"Mo(110)": {"note": "These take the layer as given, though r²SCAN+rVV10 doesn't show it to stay at 400 or 550 °C.", "cell": "1.54 nm², with 132 atoms in the slab and its layer, 2×2 k-points and a cutoff of 540 eV", "doubts": ["Some of these results are doubtful; see the notes after them."], "not_searched": ["The products of an attack at the O that anchors the inhibitor, with a ligand going to the face's Mo didn't keep their bonds as DFT relaxed them."], "whole_molecule": {"held_by": "the charge that it has traded with the surface, with no bond or hydrogen bond, going by distances", "shortest_distances_Å": {"its Mo to an inhibitor's H": 3.06}, "height_of_its_Mo_above_the_undisturbed_layer's_highest_heavy_atom_Å": 3.0, "bader_charge_of_the_bound_molecule_e": -0.42, "binding_energy_eV": {"r²SCAN+rVV10": -0.75, "rev-vdW-DF2": -0.64, "optB88-vdW": -0.79, "spread": "0.15 eV (20%)"}, "vibrations": "estimated", "desorption": {"log10_prefactor_per_second_at_400_C": 16.4, "log10_rate_constant_per_second": {"r²SCAN+rVV10": [10.5, 11.9, 12.7], "rev-vdW-DF2": [11.6, 12.7, "at once"], "optB88-vdW": [10.1, 11.6, 12.4], "spread": [1.5, 1.1, null]}}}, "other_reactions": [{"equation": "MoO₂Cl₂ → MoO₂Cl* + Cl*", "doubts": ["Some of these results are doubtful; see the notes after them."], "r²SCAN+rVV10": {"reaction_energy_eV": 0.04}, "notes_on_the_results": {"doubts": ["At 400 °C its product mostly falls back.", "Its product is a lower form that another search met, perhaps at another place, and no path to that form was searched.", "The search moved inhibitors by up to 2.6 Å across the face, and the energies include that. No barrier to those moves was calculated, so the layer may block more than this shows."]}}], "notes_on_the_results": {"doubts": ["The bound precursor is partly or wholly an ion, with no bond to the face or the layer. Such ions repel, so this binding holds only for about one to a cell, and doesn't show that they would fill the sites. No hybrid checked that transfer of charge, which semilocal functionals tend to overstate."]}}, "SiO₂": {"not_searched": ["The layer leaves no site for exchange of its Cl with the face's O–H."], "whole_molecule": {"held_by": "no bond or hydrogen bond, going by distances", "shortest_distances_Å": {"its Mo to an inhibitor's O": 2.61}, "height_of_its_Mo_above_the_undisturbed_layer's_highest_heavy_atom_Å": -0.8, "bader_charge_of_the_bound_molecule_e": -0.03, "binding_energy_eV": {"r²SCAN+rVV10": -0.96, "rev-vdW-DF2": -0.74, "optB88-vdW": -0.98, "HSE06-D3(BJ)": -1.0, "ωB97M-V": -1.0, "spread": "0.26 eV (27%)"}, "vibrations": "estimated", "desorption": {"log10_prefactor_per_second_at_400_C": 16.4, "log10_rate_constant_per_second": {"r²SCAN+rVV10": [8.5, 10.3, 11.4], "rev-vdW-DF2": [10.6, 11.9, 12.7], "optB88-vdW": [8.4, 10.2, 11.3], "HSE06-D3(BJ)": [8.2, 10.1, 11.2], "ωB97M-V": [8.1, 10.0, 11.2], "spread": [2.5, 1.9, 1.5]}}}, "fastest_reaction_by_r²SCAN+rVV10_at_400_C": {"equation": "[CHO₂]* + MoO₂Cl₂ → Cl* + [CHO₂]MoO₂Cl, where the inhibitor's group is in square brackets", "doubts": ["Some of these results are doubtful; see the notes after them."], "sort": "an attack at the O that anchors the inhibitor, with a ligand going to the face's Si", "lengths_at_its_top_Å": {"Mo–Cl, parting": 2.46, "O–Si, parting": 1.77, "Mo–O, forming": 2.3, "Cl–Si, forming": 2.51}, "reaction_energy_with_the_by_product_in_the_gas_eV": {"r²SCAN+rVV10": 0.37, "rev-vdW-DF2": 0.36, "optB88-vdW": 0.43, "HSE06-D3(BJ)": 0.4, "ωB97M-V": 0.38, "spread": "0.07 eV (19%)"}, "desorption_barrier_of_the_by_product_eV": {"r²SCAN+rVV10": 0.66, "rev-vdW-DF2": 0.45, "optB88-vdW": 0.76, "HSE06-D3(BJ)": 0.71, "ωB97M-V": 0.65, "spread": "0.31 eV (47%)"}, "vibrations": "estimated", "log10_prefactor_per_second_at_400_C": 12.4, "notes_on_the_results": {"doubts": ["Its saddle is so flat that the precursor's and the reacting atoms' vibrations show no unstable mode, so it may be only a shoulder."]}}}}, "precursor_on_a_layer_with_one_molecule_missing": {"Mo(110)": {"note": "These take the layer as given, though r²SCAN+rVV10 doesn't show it to stay at 400 or 550 °C.", "cell": "1.54 nm², with 128 atoms in the slab and its layer, 2×2 k-points and a cutoff of 540 eV", "not_searched": ["No further reaction was searched, since in the learned potential the precursor reacts freely with the face itself."], "whole_molecule": {"held_by": "bonding of its O to the face's Mo and bonding of its Mo to an inhibitor's O", "shortest_distances_Å": {"its Mo to an inhibitor's O": 2.27, "its O to the face's Mo": 1.9}, "height_of_its_Mo_above_the_undisturbed_layer's_highest_heavy_atom_Å": 0.9, "bader_charge_of_the_bound_molecule_e": -0.62, "binding_energy_eV": {"r²SCAN+rVV10": -2.23, "rev-vdW-DF2": -1.71, "optB88-vdW": -1.92, "spread": "0.52 eV (23%)"}, "vibrations": "estimated", "desorption": {"log10_prefactor_per_second_at_400_C": 18.2, "log10_rate_constant_per_second": {"r²SCAN+rVV10": [-2.3, 2.3, 5.2], "rev-vdW-DF2": [2.8, 6.2, 8.4], "optB88-vdW": [0.7, 4.6, 7.1], "spread": [5.1, 3.9, 3.2]}}}, "fastest_reaction_by_r²SCAN+rVV10_at_400_C": {"equation": "MoO₂Cl₂ → MoO₂Cl* + Cl*", "doubts": ["Some of these results are doubtful; see the notes after them."], "sort": "scission of its Mo–Cl bond", "lengths_at_its_top_Å": {"Mo–Cl, parting": 2.63}, "reaction_energy_eV": {"r²SCAN+rVV10": -1.4, "rev-vdW-DF2": -1.0, "optB88-vdW": -1.13, "spread": "0.40 eV (29%)"}, "vibrations": "from the clean face and estimated", "log10_prefactor_per_second_at_400_C": 13.2, "notes_on_the_results": {"doubts": ["By r²SCAN+rVV10 at 400 °C its product mostly falls back, so its rate rests on the assumed further step, and would be higher if that is quicker, as when its parts move apart on the metal or one of them desorbs."]}}}, "SiO₂": {"whole_molecule": {"held_by": "bonding of its Mo to an inhibitor's O", "shortest_distances_Å": {"its Mo to an inhibitor's O": 2.55}, "height_of_its_Mo_above_the_undisturbed_layer's_highest_heavy_atom_Å": -0.3, "bader_charge_of_the_bound_molecule_e": -0.04, "binding_energy_eV": {"r²SCAN+rVV10": -1.03, "rev-vdW-DF2": -0.86, "optB88-vdW": -1.07, "HSE06-D3(BJ)": -1.12, "ωB97M-V": -1.06, "spread": "0.26 eV (25%)"}, "vibrations": "estimated", "desorption": {"log10_prefactor_per_second_at_400_C": 18.0, "log10_rate_constant_per_second": {"r²SCAN+rVV10": [8.1, 10.3, 11.7], "rev-vdW-DF2": [9.8, 11.7, 12.8], "optB88-vdW": [7.8, 10.1, 11.5], "HSE06-D3(BJ)": [7.2, 9.7, 11.2], "ωB97M-V": [7.8, 10.1, 11.5], "spread": [2.6, 2.0, 1.6]}}}, "fastest_reaction_by_r²SCAN+rVV10_at_400_C": {"equation": "O–H* + MoO₂Cl₂ → O–MoO₂Cl* + HCl", "sort": "exchange of its Cl with the face's O–H", "lengths_at_its_top_Å": {"O–H, parting": 1.35, "H–Cl, forming": 1.46, "Mo–O, forming": 2.14}, "reaction_energy_with_the_by_product_in_the_gas_eV": {"r²SCAN+rVV10": 0.21, "rev-vdW-DF2": 0.36, "optB88-vdW": 0.25, "HSE06-D3(BJ)": 0.26, "ωB97M-V": 0.14, "spread": "0.22 eV (105%)"}, "desorption_barrier_of_the_by_product_eV": {"r²SCAN+rVV10": 0.44, "rev-vdW-DF2": 0.39, "optB88-vdW": 0.46, "HSE06-D3(BJ)": 0.44, "ωB97M-V": 0.38, "spread": "0.08 eV (18%)"}, "vibrations": "calculated and estimated", "log10_prefactor_per_second_at_400_C": 13.2}, "other_reactions": [{"equation": "[CHO₂]* + MoO₂Cl₂ → Cl* + [CHO₂]MoO₂Cl, where the inhibitor's group is in square brackets", "r²SCAN+rVV10": {"reaction_energy_with_the_by_product_in_the_gas_eV": 0.4}}]}}, "comparison": {"about": "These are calculated steps on ideal slabs, and no forecast of whether or where a film grows, even where the methods agree. A rule that we built on such steps called 22 of 50 published cases of selective deposition rightly (44%), where always saying “no selectivity” gets 25. What follows comes from the same states as the rates above. The precursor's uptake is how often an empty site gains it for at least a second. Where the bound molecule stays that long, every collision is assumed to count, less any that a calculated saddle before that state turns back. Otherwise it's the collisions times the chance of its likeliest reaction that leaves its central atom there. It has a range where a product can fall back or carry that atom off, or where the whole molecule, if it ignored its neighbours, would fill most sites but leaves within a second, as the further step that uses that state up takes a second or no time. Where r²SCAN+rVV10 has a by-product leave within that second, its calculated exit is the further step, and gives no range. By our own criterion the inhibitor stays where a lone molecule takes the layer's form within 100 s at 100 Pa, and then can't return to the gas within a second. A form that loses an H to a metal, or an acidic one to a bare metallic nitride's N or a metal's adsorbed O (whose hop to the metal is assumed), stays instead unless it's over 0.2 eV uphill in free energy, with that H adsorbed or gone as H₂ at 0.1 Pa, and always where we lack the H's energy. The layer is then taken to be complete, unless heat removes one of its molecules, or takes one over the top of a scission on a metal (other than a β hydrogen's), within a second, which may only thin it, and the precursor then has no rate. Nor has it where a form that wouldn't last crosses such a top, or loses one of two fragments other than H, sooner than it returns to the gas. Otherwise, where no form stays the surface is taken to be clean, though a few molecules may still break there, and where only another form does, whose layer wasn't calculated, the precursor has no rate. A layer is full by our own cut-off on what a further molecule gains, and a missing molecule's site is as it was before the inhibitor came. Further bonds, cross-links and reactions of a molecule's leftover ligands are left out, and only a few sorts of loss were searched. A form that has given off a by-product is assumed not to return, though on a hydroxylated oxide it might, by taking a neighbouring OH's proton.", "the_inhibitor's_fate": {"Mo(110)": {"r²SCAN+rVV10": ["stays", "thins or decomposes", "thins or decomposes"], "rev-vdW-DF2": ["thins or decomposes", "thins or decomposes", "thins or decomposes"], "optB88-vdW": ["stays", "thins or decomposes", "thins or decomposes"]}, "SiO₂": {"note": "These leave out its decomposition, which has no calculated rate.", "r²SCAN+rVV10": ["stays but may not fill its layer", "stays but may not fill its layer", "stays but may not fill its layer"], "rev-vdW-DF2": ["stays but may not fill its layer", "stays but may not fill its layer", "stays but may not fill its layer"], "optB88-vdW": ["stays but may not fill its layer", "stays but may not fill its layer", "stays"], "HSE06-D3(BJ)": ["stays but may not fill its layer", "stays but may not fill its layer", "stays but may not fill its layer"], "ωB97M-V": ["stays but may not fill its layer", "stays but may not fill its layer", "stays but may not fill its layer"]}}, "at_400_C": {"the inhibitor": "By r²SCAN+rVV10, on Mo(110) the inhibitor thins or decomposes, and on SiO₂ it stays but may not fill its layer. On Mo(110) heat removes a better-held molecule of the layer in very roughly 10^-3 s (CHO₂* → H* + CO₂, +2.0 eV). What that leaves can differ from the calculated gap. On SiO₂ the full layer's free energy is about 0.5 eV a cell above that of 2 of its 6 molecules, with its by-product at 0.1 Pa, so it may not fill. On SiO₂ no rate is given for the layer's loss by heat."}}, "run_times": {"about": "Measured hours of all the calculations that this pair draws on, most of which other records share. A card is a GPU.", "programs": ["dft", "dft", "PET-MAD-S 1.6.0", "simple-dftd3 1.7"], "r²SCAN+rVV10": {"core_hours": 1616.38}, "rev-vdW-DF2": {"core_hours": 268.92}, "optB88-vdW": {"core_hours": 262.58}, "HSE06-D3(BJ)": {"core_hours": 42.67, "card_hours": 0.07}, "ωB97M-V": {"core_hours": 110.6, "card_hours": 0.11}, "searches, and other runs": {"core_hours": 490.47, "card_hours": 0.28}}}